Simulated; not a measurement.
{"material": "amorphous SiO₂/largely crystalline HfO₂ with an oxide layer of 75% Nb and 25% Mg", "family": "dipole layers between amorphous silica and largely crystalline hafnia", "design": {"dopant": "Mg", "codopant": "Nb", "share": 75}, "added_cations_1e14_per_cm2": {"Mg": 1.81, "Nb": 5.44}, "method": "Learned potentials made this structure. NEP89 quenched the two films, and PET-MAD relaxed them, and then, with every mass set to 25 u, melted the middle of the stack at 5000 K, held it at 3200 K for 4.5 ps, cooled it to 1400 K in 9 ps and then to 100 K, and relaxed it. r²SCAN at 500 eV (PAW, Γ point, dipole correction) then relaxed it for up to 12 steps, towards 0.12 eV/Å. Atoms tagged 0 stayed where the potentials put them, and those tagged 2 moved as one body. The undoped stacks' and crystalline oxides' values were calculated beforehand in the DFT code, with the same PAW files. A threshold shift is the vacuum step of a blank, which is the same stack with a layer of HfO₂, less this stack's.", "check_against_measurements": "This method missed its check: for six elements, differences between mean shifts were 0.32 V off, where 0.25 was allowed and predicting no change gives 0.44. That supports a large change's direction, and not its size. The other quantities are unchecked. No measured shift was compared for Nb.", "limits": "There is no silicon channel, gate metal or fixed charge, and the layer was put at the interface by hand. The potentials have no explicit long-range electrostatics. PET-MAD's energies favour large dipoles more than r²SCAN's do, so it probably exaggerates differences between layers. The slab's free faces can set its gap. The melt's height is fixed by an assumed volume for each oxide, which the added thickness mostly repeats.", "note": "This is one small glass. Its step scatters from glass to glass by 0.6 to 1.2 V, depending on the layer, so only the mean of many is a prediction. A state's shares are as the DFT code divides it among the atoms, and another division would give other shares.", "zero_of_the_shifts": "The blank only adds HfO₂ to HfO₂, which should shift nothing, yet its vacuum step lies 0.26 ± 0.05 V from that of the stack with no layer, for an unknown cause. So the zero of these shifts is unsure by about that much, and those from the blank were mostly more negative than the measured ones. This layer's mean shift is negative from the blank and positive from the stack with no layer, so the calculation doesn't show which way it moves a threshold.", "threshold_shift_of_all_cells_V": {"mean": -0.23, "standard_error": 0.07, "cells": 128, "mean_from_the_stack_with_no_layer": 0.035}, "r2SCAN": {"vacuum_step_hafnia_less_silica_eV": -1.17, "slab_gap_eV": 3.364, "highest_filled_state_shares": {"O": 0.95, "Si": 0.0, "Hf": 0.04, "Mg": 0.0, "Nb": 0.0}, "lowest_empty_state_shares": {"O": 0.32, "Si": 0.01, "Hf": 0.03, "Mg": 0.0, "Nb": 0.64}, "threshold_shift_V": -0.323, "largest_force_left_eV_per_angstrom": 0.101, "dopants": {"Mg": {"effective_coordination_number": 3.88, "oxygen_bond_angstrom": 1.97, "share_of_its_oxygens_on_Si": 0.14, "share_of_its_oxygens_on_Hf": 0.43}, "Nb": {"effective_coordination_number": 4.48, "oxygen_bond_angstrom": 1.911, "share_of_its_oxygens_on_Si": 0.22, "share_of_its_oxygens_on_Hf": 0.52}}, "Si_O_Si_bridges": 45, "oxygens_on_one_Si": 6, "O_O_bonds": 0}, "HSE06_on_that_structure": {"vacuum_step_hafnia_less_silica_eV": -1.272, "slab_gap_eV": 4.46}, "structure_from_the_learned_potentials": {"cell_angstrom": [10.5, 10.5, 29.0], "elements": "O Si Si O O Si Si O O Si O O Si O O O O O Si O O O O O O O O O Si O O Si O O O Si Si O O O Si O O O Si O O Si O O Si Si Si O Si O O O O Si O O Si Si Si O Si Si O O O O Hf Hf O Hf Hf O O O Hf Hf O O O O O O O O O O Hf O O O Hf Hf Hf O O O O O O Hf O Hf O O O O O O O O O Hf Hf Hf O O O Hf O O O Hf O O Hf Hf Hf O O Hf O O Hf O O Hf O Hf O O Mg Nb Nb O O Nb O Nb O Nb O O Nb O O O O O O O Mg O O", "tags": "1000101111101001001100001010101011101111000010000101110001101010001001101211121122121222121222211212211122211212112222212111111212112122221111221111111111111111111111111", "positions_angstrom": [[10.165, 0.011, 9.89], [2.773, 7.508, 5.948], [5.548, 6.995, 6.752], [3.584, 1.217, 7.693], [3.604, 8.913, 12.083], [3.217, 6.475, 8.458], [10.338, 4.996, 10.445], [2.558, 2.018, 10.092], [3.689, 10.093, 9.745], [4.048, 8.682, 10.522], [8.238, 2.412, 9.245], [2.497, 7.604, 7.547], [8.623, 1.975, 13.164], [8.548, 8.969, 5.79], [0.393, 4.509, 6.526], [1.253, 5.204, 14.101], [6.854, 7.806, 7.264], [10.115, 5.268, 8.889], [3.714, 1.153, 9.303], [5.69, 8.612, 10.473], [9.142, 8.653, 8.36], [6.147, 5.694, 5.99], [2.276, 0.732, 5.56], [8.913, 0.657, 7.327], [1.307, 4.348, 10.625], [10.33, 0.14, 5.183], [9.564, 0.86, 12.392], [8.212, 4.478, 7.234], [9.65, 10.1, 11.405], [4.796, 1.503, 5.41], [9.18, 4.052, 11.008], [2.027, 4.667, 6.48], [3.363, 7.309, 9.913], [8.305, 9.178, 11.271], [5.077, 2.0, 9.653], [0.05, 9.358, 8.781], [5.29, 3.608, 9.42], [5.778, 8.472, 14.769], [6.352, 10.269, 12.344], [0.147, 9.01, 12.036], [6.69, 4.342, 6.691], [7.545, 0.778, 5.066], [4.416, 7.71, 5.796], [2.776, 3.269, 6.07], [6.839, 9.698, 10.841], [5.593, 3.934, 7.833], [2.401, 5.958, 5.512], [9.656, 5.201, 7.342], [9.346, 6.672, 6.731], [7.552, 2.346, 11.961], [8.824, 0.057, 5.795], [2.662, 3.488, 10.814], [0.615, 7.694, 11.222], [0.838, 8.229, 9.685], [1.202, 10.078, 5.888], [2.55, 5.073, 7.968], [4.798, 6.534, 8.112], [10.138, 6.412, 11.188], [3.934, 4.263, 10.078], [6.364, 1.635, 5.824], [6.569, 4.106, 10.278], [6.475, 1.238, 7.406], [7.872, 3.207, 10.632], [3.366, 1.736, 6.177], [7.773, 1.135, 8.389], [0.888, 9.844, 7.478], [2.672, 8.088, 13.156], [8.456, 7.984, 7.056], [6.737, 3.186, 5.579], [2.881, 3.359, 12.429], [7.171, 0.127, 9.554], [1.851, 8.677, 5.294], [1.314, 3.179, 19.81], [4.622, 2.133, 23.508], [5.967, 6.325, 16.188], [8.048, 3.399, 19.616], [1.026, 8.299, 19.775], [2.871, 0.984, 23.932], [9.92, 3.975, 20.125], [3.083, 5.729, 16.35], [2.868, 10.05, 22.404], [6.374, 10.049, 22.403], [7.972, 9.371, 15.315], [4.621, 3.386, 21.926], [3.027, 1.987, 20.025], [6.374, 8.676, 23.873], [9.872, 8.675, 23.884], [8.132, 8.638, 21.921], [4.696, 2.016, 17.993], [2.869, 6.237, 23.933], [6.4, 9.882, 20.272], [4.622, 0.661, 22.117], [9.869, 4.795, 22.409], [8.121, 5.914, 22.113], [6.372, 0.984, 23.931], [2.736, 9.773, 20.276], [8.213, 8.699, 19.776], [4.621, 7.383, 23.504], [8.464, 0.577, 16.496], [1.113, 8.637, 21.921], [8.124, 3.388, 21.924], [9.912, 9.707, 20.304], [9.599, 7.271, 19.564], [6.404, 4.622, 20.228], [1.12, 0.664, 22.115], [2.868, 4.796, 22.411], [4.62, 5.911, 22.118], [9.791, 6.187, 17.673], [4.734, 4.666, 18.359], [6.373, 3.425, 23.879], [1.362, 9.44, 18.1], [8.123, 0.664, 22.112], [10.377, 0.176, 16.103], [8.476, 6.421, 14.623], [1.12, 3.386, 21.928], [2.867, 8.676, 23.872], [6.371, 6.236, 23.931], [8.123, 2.131, 23.506], [6.371, 4.797, 22.408], [2.919, 5.776, 18.534], [4.622, 8.636, 21.921], [2.824, 0.795, 16.536], [4.548, 10.006, 18.472], [4.661, 3.259, 19.802], [6.45, 7.412, 19.759], [8.117, 2.009, 17.992], [1.762, 8.972, 14.205], [8.123, 7.383, 23.504], [1.117, 6.688, 18.381], [9.867, 3.423, 23.882], [6.276, 0.638, 18.619], [2.638, 0.526, 18.63], [1.118, 7.384, 23.505], [2.93, 4.567, 20.303], [9.868, 6.232, 23.933], [9.871, 10.045, 22.406], [9.871, 0.98, 23.933], [1.119, 5.912, 22.117], [4.557, 8.468, 19.778], [6.24, 0.681, 16.39], [10.113, 4.654, 16.514], [6.313, 5.961, 18.405], [2.871, 3.426, 23.884], [1.12, 2.13, 23.51], [6.372, 2.109, 19.975], [7.996, 7.3, 17.392], [0.725, 3.036, 16.874], [2.459, 3.906, 14.236], [4.404, 1.625, 16.083], [0.929, 1.721, 18.484], [0.017, 7.789, 16.283], [1.125, 9.188, 16.054], [9.335, 3.192, 13.837], [4.112, 7.144, 15.88], [1.467, 2.71, 15.079], [6.312, 10.244, 14.227], [7.923, 9.919, 18.106], [2.889, 7.281, 20.016], [7.444, 7.506, 15.585], [4.706, 0.63, 14.397], [4.143, 3.274, 15.304], [4.526, 7.204, 18.078], [1.817, 7.159, 12.146], [8.087, 4.947, 18.328], [3.062, 8.571, 16.331], [1.787, 4.116, 18.13], [9.823, 4.875, 14.569], [7.8, 1.168, 14.385], [3.604, 7.074, 14.033]]}, "structure_after_r2SCAN": {"cell_angstrom": [10.5, 10.5, 29.0], "elements": "O Si Si O O Si Si O O Si O O Si O O O O O Si O O O O O O O O O Si O O Si O O O Si Si O O O Si O O O Si O O Si O O Si Si Si O Si O O O O Si O O Si Si Si O Si Si O O O O Hf Hf O Hf Hf O O O Hf Hf O O O O O O O O O O Hf O O O Hf Hf Hf O O O O O O Hf O Hf O O O O O O O O O Hf Hf Hf O O O Hf O O O Hf O O Hf Hf Hf O O Hf O O Hf O O Hf O Hf O O Mg Nb Nb O O Nb O Nb O Nb O O Nb O O O O O O O Mg O O", "tags": "1000101111101001001100001010101011101111000010000101110001101010001001101211121122121222121222211212211122211212112222212111111212112122221111221111111111111111111111111", "positions_angstrom": [[10.216, 0.002, 9.886], [2.773, 7.508, 5.948], [5.548, 6.995, 6.752], [3.584, 1.217, 7.693], [3.774, 8.819, 11.997], [3.217, 6.475, 8.458], [10.373, 4.952, 10.434], [2.64, 2.033, 10.138], [3.769, 10.103, 9.722], [4.136, 8.658, 10.419], [8.247, 2.411, 9.229], [2.497, 7.604, 7.547], [8.607, 1.829, 13.069], [8.548, 8.969, 5.79], [0.393, 4.509, 6.526], [1.302, 5.149, 13.864], [6.854, 7.806, 7.264], [10.115, 5.268, 8.889], [3.765, 1.172, 9.305], [5.765, 8.517, 10.278], [9.142, 8.653, 8.36], [6.147, 5.694, 5.99], [2.276, 0.732, 5.56], [8.913, 0.657, 7.327], [1.34, 4.306, 10.61], [10.33, 0.14, 5.183], [9.539, 0.733, 12.312], [8.212, 4.478, 7.234], [9.682, 9.982, 11.352], [4.796, 1.503, 5.41], [9.221, 4.003, 11.015], [2.027, 4.667, 6.48], [3.374, 7.314, 9.877], [8.385, 9.009, 11.114], [5.133, 2.016, 9.643], [0.05, 9.358, 8.781], [5.325, 3.626, 9.415], [5.89, 8.148, 14.576], [6.446, 10.106, 12.189], [0.183, 8.925, 12.022], [6.69, 4.342, 6.691], [7.545, 0.778, 5.066], [4.416, 7.71, 5.796], [2.776, 3.269, 6.07], [6.926, 9.558, 10.703], [5.593, 3.934, 7.833], [2.401, 5.958, 5.512], [9.656, 5.201, 7.342], [9.346, 6.672, 6.731], [7.548, 2.3, 11.908], [8.824, 0.057, 5.795], [2.748, 3.532, 10.818], [0.638, 7.633, 11.168], [0.827, 8.192, 9.642], [1.202, 10.078, 5.888], [2.55, 5.073, 7.968], [4.798, 6.534, 8.112], [10.152, 6.361, 11.184], [3.968, 4.309, 10.004], [6.364, 1.635, 5.824], [6.609, 4.124, 10.269], [6.475, 1.238, 7.406], [7.893, 3.201, 10.614], [3.366, 1.736, 6.177], [7.773, 1.135, 8.389], [0.888, 9.844, 7.478], [2.835, 7.907, 12.965], [8.456, 7.984, 7.056], [6.737, 3.186, 5.579], [3.14, 3.54, 12.386], [7.227, 0.092, 9.514], [1.851, 8.677, 5.294], [1.502, 2.838, 19.443], [4.837, 1.736, 23.124], [6.206, 5.997, 15.864], [8.247, 3.064, 19.241], [1.236, 7.912, 19.421], [3.086, 0.587, 23.548], [10.119, 3.657, 19.759], [3.335, 5.319, 15.851], [3.084, 9.653, 22.021], [6.589, 9.651, 22.019], [8.095, 9.107, 14.972], [4.837, 2.988, 21.542], [3.192, 1.634, 19.743], [6.589, 8.279, 23.489], [10.087, 8.278, 23.5], [8.348, 8.24, 21.538], [4.741, 1.588, 17.73], [3.084, 5.84, 23.55], [6.607, 9.498, 19.894], [4.837, 0.264, 21.734], [10.084, 4.398, 22.025], [8.336, 5.516, 21.73], [6.588, 0.586, 23.547], [2.948, 9.382, 19.913], [8.412, 8.334, 19.371], [4.836, 6.986, 23.121], [8.609, 0.326, 16.158], [1.328, 8.24, 21.538], [8.339, 2.99, 21.541], [10.104, 9.325, 19.915], [9.822, 6.898, 19.224], [6.596, 4.248, 19.844], [1.336, 0.267, 21.732], [3.083, 4.399, 22.028], [4.835, 5.513, 21.735], [9.995, 5.9, 17.327], [4.939, 4.282, 17.972], [6.588, 3.028, 23.496], [1.546, 9.111, 17.79], [8.339, 0.267, 21.729], [10.521, -0.022, 15.794], [8.672, 6.166, 14.335], [1.335, 2.989, 21.545], [3.082, 8.279, 23.489], [6.586, 5.838, 23.548], [8.339, 1.734, 23.123], [6.586, 4.4, 22.024], [3.116, 5.38, 18.144], [4.838, 8.238, 21.538], [2.84, 0.458, 16.23], [4.727, 9.597, 18.111], [4.846, 2.887, 19.436], [6.628, 7.042, 19.362], [8.298, 1.731, 17.607], [1.955, 8.799, 14.007], [8.338, 6.986, 23.12], [1.345, 6.333, 17.988], [10.082, 3.026, 23.499], [6.413, 0.254, 18.277], [2.846, 0.21, 18.329], [1.333, 6.987, 23.122], [3.138, 4.212, 19.914], [10.083, 5.834, 23.55], [10.087, 9.648, 22.023], [10.086, 0.583, 23.55], [1.334, 5.515, 21.734], [4.745, 8.068, 19.414], [6.296, 0.33, 16.084], [10.328, 4.342, 16.247], [6.508, 5.58, 18.02], [3.086, 3.029, 23.5], [1.336, 1.733, 23.127], [6.568, 1.748, 19.592], [8.2, 7.046, 17.103], [0.874, 2.641, 16.533], [2.687, 4.084, 14.205], [4.463, 1.302, 15.774], [1.084, 1.354, 18.206], [0.171, 7.574, 15.99], [1.279, 8.993, 15.807], [9.39, 2.931, 13.838], [4.355, 6.888, 15.559], [1.812, 2.687, 14.848], [6.361, 9.979, 14.056], [8.086, 9.622, 17.74], [3.098, 6.881, 19.645], [7.646, 7.234, 15.3], [4.693, 0.233, 14.145], [4.464, 2.93, 15.064], [4.691, 6.819, 17.682], [1.908, 7.074, 11.958], [8.293, 4.633, 17.975], [3.231, 8.207, 16.039], [2.029, 3.716, 17.734], [9.977, 4.638, 14.329], [7.776, 0.969, 14.221], [3.754, 6.796, 13.729]]}, "run_times": ["melt and quench of 2 cells with the learned potential PET-MAD, 64 runs (169 atoms): 3,470 to 7,090 s each on 4 vCPUs (AMD EPYC, Intel Xeon).", "r²SCAN relaxation, 128 runs (169 atoms): 114 to 1,054 s each on 16 vCPUs (AMD EPYC, Intel Xeon).", "HSE06 single point, 4 runs (169 atoms): 475 to 845 s each on 16 vCPUs (AMD EPYC, Intel Xeon)."]}